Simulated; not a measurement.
{"formula": "Sb", "space_group": "R-3m", "property": "dilute substitutional solute", "of": {"solute": "Sn"}, "method": {"name": "r²SCAN+rVV10 supercell, relaxed in a fixed cell and corrected for its strain", "program": "dft", "known_error": "In pure non-magnetic metals, plain r²SCAN missed 22 measured heats of solution by 0.13 eV on average and up to 0.5, 32 changes of volume by 0.6 Å³ and up to 3.8, with transition metals' the worst, and 18 bindings with a vacancy by 0.07 eV and up to 0.2, and all three heats at saturation were 0.3 to 0.7 eV too high."}, "notes": ["One atom of Sn took the place of one of Sb in a supercell of 50 atoms that repeats every 11.3 Å, and the atoms were relaxed in the fixed cell.", "No site between the atoms was calculated. Each relaxation kept its starting symmetry, so a lower form with less would have been missed. Zero-point motion and the entropy of vibrations are left out.", "The values leave out spin–orbit coupling."], "structure": {"cell": {"a": 4.327, "c": 11.343}, "sites": [["Sb", "6c", 0, 0, 0.2332]], "relaxed_in": "r²SCAN+rVV10", "starting_structure": "a measured one from the Crystallography Open Database"}, "values": {"replaces": "Sb", "heat_of_solution_from_its_element_eV": -0.08, "heat_of_solution_at_saturation_eV": -0.06, "change_of_volume_Å3_per_solute_atom": -4.5}, "ground_state": {"method": "r²SCAN+rVV10", "program": "dft", "energy_above_hull_meV_per_atom": 0, "magnetic_order": "none"}, "notes_on_the_results": {"notes": ["Its heat of solution is −0.08 eV, counted from grey Sn (space group Fd-3m), so dissolving it gives off heat. At saturation the heat is −0.06 eV, with a chemical potential, counted from the element at 0 K, of −0.02 eV for Sn, in equilibrium with solid SnSb from the Materials Project. With little or no cost even then, it may dissolve far beyond the dilute limit, or form a compound that isn't listed. r²SCAN+rVV10 puts grey tin about 0.1 eV too low beside the metal, which raises a heat that is counted from it.", "Relaxing moves the nearest atoms: 6 Sb by 0.03 Å inwards on average. By the cell's stress and the host's bulk modulus, each atom of Sn would shrink the crystal by 4.5 Å³, or 15% of a mean atom's volume. No moment was put on the solute."]}, "run_times": {"this_property": ["Choice of a supercell: 4 s on 16 vCPUs (Intel Xeon).", "r²SCAN+rVV10 single point, 3 runs (2 atoms, 3,125 k-points): 6 to 8 s each on 4 vCPUs (Intel Xeon), summing to 21 s.", "r²SCAN+rVV10 single point (50 atoms, 5×5×5 k-mesh): 1.7 min on 16 vCPUs (AMD EPYC).", "r²SCAN+rVV10 relaxation in a fixed cell, 2 runs (50 atoms, 3×3×3 k-mesh): 57 s (5 steps) and 69 s (8 steps) on 16 vCPUs (AMD EPYC).", "Together these used 64 vCPU-minutes.", "Its runs, timed or not, include those on the perfect crystal, but not any shared ones behind its elements' energies and its competing phases."]}}